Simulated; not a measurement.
{"formula": "YIr2Al3", "space_group": "P6/mmm", "property": "plasma frequency and Fermi velocity", "method": {"name": "r²SCAN", "program": "The DFT code and BoltzTraP2 26.3.1", "known_error": "In our tests on 28 metals, its plasma frequencies missed the measured ones by 13% in the median and were mostly too high, most of all in the magnets Fe and FeSn, at 1.7 and 2.6 times the measured."}, "notes": ["BoltzTraP2 interpolated the bands from 171 irreducible k-points. The sums over the Fermi surface are at 300 K, without spin–orbit coupling. The plasma frequency is Drude's, unscreened. All electrons are taken to have one mean free path λ, which isn't calculated. Correlations that make electrons heavier are left out.", "These are the figures of the magnetic order that is given, and can change much with that order."], "caution": "The crystal's structure or ground state is in some doubt; see the notes after the results.", "values": {"plasma_frequency_eV": 4.68, "rms_fermi_velocity_1e5_m_per_s": 5.99, "resistivity_times_mean_free_path_1e-16_ohm_m2": 15.7, "lowest_plasma_frequency_eV": 3.3, "highest_plasma_frequency_eV": 6.63, "resistivity_times_mean_free_path_along_best_axis_1e-16_ohm_m2": 9.07, "resistivity_times_mean_free_path_along_worst_axis_1e-16_ohm_m2": 24.6, "spin_polarisation_of_current_percent": -7}, "structure": {"cell": {"a": 5.388, "c": 4.071}, "sites": [["Y", "1a", 0, 0, 0], ["Ir", "2c", "1/3", "2/3", 0], ["Al", "3g", 0.5, 0, 0.5]], "relaxed_in": "r²SCAN", "starting_structure": "a calculated one from the Alexandria database"}, "ground_state": {"method": "r²SCAN", "program": "dft", "energy_above_hull_meV_per_atom": 87, "magnetic_order": "ferromagnetic", "kind_of_order_is_decided_in_this_method": false}, "notes_on_the_results": {"notes": ["The plasma frequency is 3.30 eV in the ab plane and 6.63 along c, with a root mean square of 4.68.", "The resistivity times λ is 24.6 × 10⁻¹⁶ Ω m² in the ab plane and 9.07 along c, with a harmonic mean of 15.7.", "The mean plasma frequency is 3.18 eV for the majority spin and 3.43 eV for the minority spin, which add in squares. In these sums the two spins have 0.16 and 0.24 states per eV and atom, with root-mean-square velocities of 6.37 and 5.71 × 10⁵ m/s. With one relaxation time, the current's spin polarisation is 7%, in favour of the minority spin.", "The remaining notes are on the crystal's structure and ground state.", "The magnetic order is undecided, since the lowest states are too close to rank with confidence. DFT often gives a metal weak moments that the real one lacks, so this one's may not be real."]}, "run_times": {"this_property": ["r²SCAN single point with band energies (6 atoms, 972 k-points, bands at 84 k-points, spin-polarised): 28 s on 4 vCPUs (Intel Xeon).", "r²SCAN single point with band energies, 2 runs (6 atoms, 972 k-points, spin-polarised): 10 s (bands at 171 k-points) and 13 s (bands at 320 k-points) on 16 vCPUs.", "BoltzTraP2, band interpolation and Boltzmann transport, 2 runs (6 atoms, 7 bands): 8 s (84 irreducible k-points) and 9 s (171 irreducible k-points) on 4 vCPUs (AMD EPYC).", "Together these used 9.1 vCPU-minutes."]}}